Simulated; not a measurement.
{"conductor": "TiN (rock salt)", "space_group": "Fm-3m (225)", "shape": "a free-standing (100) film", "atoms_in_the_bare_cut's_repeat": "Ti3N3", "nominal_thickness_nm_at_r²SCAN's_lattice": 0.64, "series": ["The (100) films of TiN (rock salt)", "Conductors' bare films of about 0.7 nm in thickness"], "about": "The ballistic conductance counts the channels that are open along the current, with the atoms at rest. It's the most that this perfect periodic structure could pass, with ideal contacts, and isn't a resistivity: a real line conducts far less once it's longer than a mean free path, and roughness can scatter its surface's states most.", "method": "Plane-wave PAW DFT in VASP, in r²SCAN, PBEsol and RPBE, at 450 eV, with the datasets N and Ti_pv, about 15 Å of vacuum and no dipole correction. The structure is r²SCAN's, and in PBEsol and RPBE it's scaled evenly to that method's own bulk volume, without being relaxed again. The self-consistent run, which gives the work function, has a Gaussian smearing of 0.06 eV, and k-points that span 60 Å or more. In its fixed potential we took the bands and their slopes at 330 k-points in r²SCAN, on a mesh that is 2 times as fine near the Fermi level. Our own script then continued each level linearly across its cell of that mesh, found the chemical potential at 300 K, and averaged the number of open channels over the electrons' energies. The bulk's values are calculated likewise, along the same direction. The nominal thickness is that of a layer that holds the conductor's atoms at the bulk's mean volume for an atom. The excess energy is at 0 K, over as much of the bulk crystal as its atoms make. 1 fΩ m² is 10⁻¹⁵ Ω m², and one quantum is 77.5 µS.", "structure_found_by": "It's a flat cut through the crystal. It keeps r²SCAN's bulk lattice along its plane, in the shortest repeat. PBEsol relaxed all its atoms, both as cut and from a shaken start with no symmetry. The shaken one ended no lower, to within 4 meV, so r²SCAN then relaxed the other. Longer repeats and other packings weren't searched, so it needn't be the lowest form, and a real film might reconstruct or break up. r²SCAN's relaxation has 0.1 eV of smearing, and k-points that span 40 Å or more. With those it also tried a start with parallel moments and one with mixed signs. No moment of 0.1 μB stayed that lowers the cell by 3 meV, so the final runs start with no spin.", "tests": "Our sums gave free electrons' exact conductance within 1% in one, two and three dimensions, but they can miscount at a node or a small gap, usually upwards, unless the mesh there is very fine. Several metals' bulk conductances are within about 1% of those that a second code, our DFT code, gave by another method, and CoSi's and CuAl2's within 3%. A finer mesh moved most tested bulks' by at most about 1%. In seven films, of Cu, Ru, Mo, NiAl, MoP, CoSi and NbAs, a cutoff of 600 eV, 5 Å more vacuum, denser k-points or a finer mesh for the bands moved r²SCAN's conductance by at most 1.1%, its excess energy by 0.4% and its work function by 0.03 eV (0.7%). ", "lab_check": "The conductance hasn't been checked against measurements. The work functions missed our check, on 24 clean faces of ten elements, in films of 1.5 nm or more, against Derry, Kern and Worth's recommended values (as arXiv:1902.07811 quotes them). On average r²SCAN's were 0.28 eV (5.9%) off, PBEsol's 0.20 eV (4.2%) and RPBE's 0.41 eV (8.7%), mostly too low, where our mark was 5%. Their changes between faces were 38 to 43% off, against a mark of 35%, though about 89% had the right sign.", "results": {"r²SCAN": {"ballistic_conductance_along": {"[011]": {"in_quanta_of_2e2_over_h_per_nm_of_width": 9.66, "per_area_of_the_cross_section_per_fOhm_m2": 1.18, "the_bulk's_per_fOhm_m2": 1.26, "over_the_bulk's": 0.937, "quanta_with_the_chemical_potential_shifted_by_eV": {"-0.2": 9.09, "-0.1": 9.47, "+0.1": 9.92, "+0.2": 10.2}, "conductivity_over_the_bulk's_if_all_states_had_one_lifetime": 0.917}, "[001]": {"in_quanta_of_2e2_over_h_per_nm_of_width": 8.78, "per_area_of_the_cross_section_per_fOhm_m2": 1.07, "the_bulk's_per_fOhm_m2": 1.13, "over_the_bulk's": 0.951, "quanta_with_the_chemical_potential_shifted_by_eV": {"-0.2": 8.8, "-0.1": 8.85, "+0.1": 8.93, "+0.2": 9.11}, "conductivity_over_the_bulk's_if_all_states_had_one_lifetime": 0.917}}, "density_of_states_at_the_chemical_potential_per_eV_and_atom_of_the_conductor": 0.374, "the_bulk's_density_of_states": 0.409, "work_function_eV": 2.79, "excess_energy_eV_per_atom": 0.274, "excess_energy_per_nominal_surface_J_m2": 1.47}, "PBEsol": {"lengths_scaled_by": 0.9933, "ballistic_conductance_along": {"[011]": {"in_quanta_of_2e2_over_h_per_nm_of_width": 9.74, "per_area_of_the_cross_section_per_fOhm_m2": 1.2, "the_bulk's_per_fOhm_m2": 1.27, "over_the_bulk's": 0.943, "quanta_with_the_chemical_potential_shifted_by_eV": {"-0.2": 9.24, "-0.1": 9.59, "+0.1": 10.0, "+0.2": 10.3}, "conductivity_over_the_bulk's_if_all_states_had_one_lifetime": 0.913}, "[001]": {"in_quanta_of_2e2_over_h_per_nm_of_width": 8.83, "per_area_of_the_cross_section_per_fOhm_m2": 1.08, "the_bulk's_per_fOhm_m2": 1.13, "over_the_bulk's": 0.957, "quanta_with_the_chemical_potential_shifted_by_eV": {"-0.2": 8.91, "-0.1": 8.98, "+0.1": 8.97, "+0.2": 9.14}, "conductivity_over_the_bulk's_if_all_states_had_one_lifetime": 0.913}}, "density_of_states_at_the_chemical_potential_per_eV_and_atom_of_the_conductor": 0.378, "the_bulk's_density_of_states": 0.404, "work_function_eV": 2.95, "excess_energy_eV_per_atom": 0.271, "excess_energy_per_nominal_surface_J_m2": 1.47}, "RPBE": {"lengths_scaled_by": 1.0095, "ballistic_conductance_along": {"[011]": {"in_quanta_of_2e2_over_h_per_nm_of_width": 9.63, "per_area_of_the_cross_section_per_fOhm_m2": 1.16, "the_bulk's_per_fOhm_m2": 1.23, "over_the_bulk's": 0.946, "quanta_with_the_chemical_potential_shifted_by_eV": {"-0.2": 8.96, "-0.1": 9.42, "+0.1": 9.92, "+0.2": 10.2}, "conductivity_over_the_bulk's_if_all_states_had_one_lifetime": 0.923}, "[001]": {"in_quanta_of_2e2_over_h_per_nm_of_width": 8.73, "per_area_of_the_cross_section_per_fOhm_m2": 1.05, "the_bulk's_per_fOhm_m2": 1.1, "over_the_bulk's": 0.96, "quanta_with_the_chemical_potential_shifted_by_eV": {"-0.2": 8.64, "-0.1": 8.81, "+0.1": 8.9, "+0.2": 9.09}, "conductivity_over_the_bulk's_if_all_states_had_one_lifetime": 0.923}}, "density_of_states_at_the_chemical_potential_per_eV_and_atom_of_the_conductor": 0.406, "the_bulk's_density_of_states": 0.44, "work_function_eV": 2.75, "excess_energy_eV_per_atom": 0.191, "excess_energy_per_nominal_surface_J_m2": 1.0}}, "agreement_on_the_conductance_per_area": {"[011]": {"range_across_methods_as_percent_of_their_mean": 3, "it_is": "below the bulk's in every method"}, "[001]": {"range_across_methods_as_percent_of_their_mean": 3, "it_is": "below the bulk's in every method"}}, "inside_the_film": {"about": "In r²SCAN. The shares of the conductance along [011] weigh each state by its projections on the atoms' spheres, which favour d orbitals.", "layers": 3, "spacings_of_the_top_layers_in_the_bulk_and_here_A": [[2.117, 2.09], [2.117, 2.09]], "percent_of_the_conductance_by_layer_from_the_top": [["TiN", 30.3], ["TiN", 39.3], ["TiN", 30.3]]}, "structure_in_r²SCAN": {"repeat_A": [[2.9943, 0.0, 0.0], [0.0, 2.9943, 0.0]], "currents'_directions": {"[011]": [1.0, 0.0, 0.0], "[001]": [0.707, 0.707, 0.0]}, "atoms_A": [["N", 1.497, 1.497, 7.413], ["Ti", 0.0, 0.0, 7.607], ["N", 0.0, 0.0, 9.6], ["Ti", 1.497, 1.497, 9.6], ["N", 1.497, 1.497, 11.787], ["Ti", 0.0, 0.0, 11.593]]}, "run_times": ["r²SCAN relaxation of a bulk crystal, in VASP, 2 runs (2 atoms): 19 to 41 s each on 16 vCPUs (AMD EPYC).", "r²SCAN bands of a bulk crystal, in VASP (2 atoms): 343 s on 16 vCPUs (Intel Xeon).", "PBEsol relaxation of a bulk crystal, in VASP, 2 runs (2 atoms): 12 to 13 s each on 16 vCPUs (AMD EPYC, Intel Xeon).", "PBEsol bands of a bulk crystal, in VASP (2 atoms): 87 s on 16 vCPUs (Intel Xeon).", "RPBE relaxation of a bulk crystal, in VASP, 2 runs (2 atoms): 11 to 15 s each on 16 vCPUs (AMD EPYC, Intel Xeon).", "RPBE bands of a bulk crystal, in VASP (2 atoms): 105 s on 16 vCPUs (Intel Xeon).", "PBEsol relaxation of a film, in VASP, 2 runs (6 atoms): 58 to 232 s each on 16 vCPUs (AMD EPYC).", "r²SCAN relaxation of a film, in VASP (6 atoms): 111 s on 16 vCPUs (Intel Xeon).", "r²SCAN single point of a film, in VASP, 2 runs (6 atoms): 104 to 185 s each on 16 vCPUs (AMD EPYC).", "r²SCAN bands of a film, in VASP (6 atoms): 466 s on 16 vCPUs (Intel Xeon).", "r²SCAN single point of a bulk crystal, in VASP (2 atoms): 57 s on 16 vCPUs (Intel Xeon).", "PBEsol bands of a film, in VASP (6 atoms): 346 s on 16 vCPUs (Intel Xeon).", "PBEsol single point of a bulk crystal, in VASP (2 atoms): 21 s on 16 vCPUs (Intel Xeon).", "RPBE bands of a film, in VASP (6 atoms): 366 s on 16 vCPUs (AMD EPYC).", "RPBE single point of a bulk crystal, in VASP (2 atoms): 18 s on 16 vCPUs (Intel Xeon)."]}